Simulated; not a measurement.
{"formula": "TiFe3", "space_group": "Cmcm", "property": "optical response and colour of a metal", "method": {"name": "r²SCAN", "program": "dft", "known_error": "In our tests on 21 metals, its reflectance near 633 nm missed the measured one by 4 percentage points in the median, but by 19 to 28 in copper, TiN and AuAl₂, and in an earlier test by 38 in VN."}, "notes": ["The spectrum is that of independent particles, without local fields or spin–orbit coupling. The free electrons' damping isn't calculated, but taken as 0.1 eV. The transitions between bands are smeared by 0.1 eV, and their lifetimes, which would smooth peaks and dips, are left out.", "A reflectance is a flat surface's at normal incidence, and the colour is that of its mirror reflection in daylight. They and ε are means over polarisations. The film is free-standing and has that mean ε, and the sunlight is AM1.5G. The sphere is far smaller than the wavelength, and a value for a range is a mean over photon energy. The dip is the lowest clear local minimum from 390 to 750 nm, and its place is only rough.", "These are the figures of the magnetic order that is given, and can change much with that order. The plasma energy and colour can be far off if the moments are false.", "The lowest plasmon is taken as the first energy at which ε₁ rises through zero with an ε₂ under 2, or under 5 if that zero is sharp. The strongest peak of energy loss can lie far higher.", "The remaining notes are on the crystal's structure and ground state.", "r²SCAN puts the magnetic metals Cr, Fe and Co too low in energy beside many of their compounds, so one that has been made can seem unstable, most of all where that element is among its competing phases.", "r²SCAN can give a metal moments that are too large, or that the real one lacks, and can choose the wrong order."], "caution": "The crystal's structure or ground state is in some doubt; see the notes after the results.", "values": {"unscreened_plasma_energy_of_free_electrons_eV": 4.7, "least_unscreened_plasma_energy_over_polarisations_eV": 4.46, "polarisation_of_plasmon_and_onset": "along c", "lowest_plasmon_eV": 7.36, "interband_onset_eV": null, "reflectance_percent": {"450 nm": 52, "550 nm": 52, "633 nm": 54, "650 nm": 54}, "permittivity_at_633_nm": {"ε1": 3.8, "ε2": 24}, "dip_in_reflectance": {"wavelength_nm": 520, "reflectance_percent": 51}, "interband_ε2": {"0.5 eV": 42, "0.75 eV": 32, "1 eV": 26, "1.25 eV": 25, "1.5 eV": 25, "2 eV": 23, "3 eV": 21, "5 eV": 7.6}, "colour_CIELAB": {"L*": 77, "a*": 2, "b*": 0, "C*": 2}, "sunlight_absorbed_by_an_opaque_piece_percent": 43, "daylight_through_a_10_nm_film_percent": 21, "width_of_hyperbolic_range_eV": 0.0, "absorption_of_a_small_sphere_in_water_um2_per_um3": {"400 to 700 nm": 11, "700 to 1350 nm": 5.2}, "mean_interband_ε2_from_800_to_2500_nm": 29}, "structure": {"cell": {"a": 5.72, "b": 8.315, "c": 4.204}, "sites": [["Ti", "4c", 0, 0.1316, 0.25], ["Fe", "4c", 0, 0.6261, 0.25], ["Fe", "8g", 0.2445, 0.3795, 0.25]], "relaxed_in": "r²SCAN", "starting_structure": "a calculated one from the Alexandria database"}, "ground_state": {"method": "r²SCAN", "program": "dft", "energy_above_hull_meV_per_atom": 52, "magnetic_order": "ferrimagnetic"}, "notes_on_the_results": {"notes": ["The free electrons' plasma energy is 4.70 eV (4.6 along a, 4.5 along b and 5.0 along c). The plasmon is given for light polarised along c, where the crystal conducts best. That polarisation's ε₁ first rises through zero at 1.21 eV, but with an ε₂ of 23 that is too damped to count as a plasmon. The lowest zero that is sharp, or has little loss, is the plasmon at 7.36 eV. By axis, the lowest plasmons are: none under 8 eV (a zero at 1.43 eV is too damped) along a, none under 8 eV (a zero at 1.01 eV is too damped) along b and 7.36 eV (a zero at 1.21 eV is too damped) along c.", "For light polarised along c, the ε₂ of the transitions between bands is already over 1 at 0.3 eV, the lowest energy that is looked at, so no onset is given. A clear window, in which it stays under 1 just above the plasmon, is looked for only where the plasmon lies under 5 eV.", "At 633 nm, depending on the polarisation, it reflects 54% along a, 56% along b and 51% along c, a contrast of 5 points.", "The absorption of a small sphere of it in water has no strong, clear peak between 0.5 and 5 eV, but rises to 52 μm² per μm³ by 5 eV. The sphere's plasmon needs ε₁ near −3.5 and a small ε₂.", "From 1.02 eV to 1.42 eV, ε₁ is negative for one polarisation and positive for another, and that is the widest of several such stretches. But to count as hyperbolic it has to be larger in size than ε₂ in both, and no such range is 0.05 eV wide. Within that stretch it comes nearest at 1.08 eV, where ε is −2.8 + 36i along a, 4.3 + 22i along b and −4.9 + 23i along c.", "The remaining notes are on the crystal's structure and ground state.", "Another structure of this formula, one from OQMD in space group Fm-3m, lies 5 meV per atom below the crystal."]}, "run_times": {"this_property": ["r²SCAN single point with independent-particle optics (8 atoms, 864 k-points, 216-point k-mesh for the optics, 141 bands, k·p interpolation between the k-points, spin-polarised): 65 s on 16 vCPUs (AMD EPYC)."]}}